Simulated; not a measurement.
{"formula": "CuP2TeO8", "space_group": "P2_1/m", "property": "relaxed structure and formation energy", "method": {"name": "r²SCAN", "program": "dft", "known_error": "On oxides and halides in our tests, it missed measured formation enthalpies by 0.07 eV per atom and volumes by 1% on average. Its competing phases and elements may have used any of our builds. Put on one zero, their energies agreed within 0.13 meV per atom in nine of ten, but about one magnetic run in fifty ended in another state."}, "notes": ["The values with spin–orbit coupling rest on a further run, with no atom moved and the spins started along c. All the others leave it out.", "The hull is built from a list of measured and predicted phases of these elements, in the same method. Most of those were relaxed by a learned potential and then loosely by DFT, which in a few left the potential's cell as it was.", "In our tests the cohesive energies of 22 transition metals missed by 0.4 eV per atom on average, and a compound carries its elements' errors in proportion.", "A label such as P1 counts that element's sites, in the structure's order.", "r²SCAN binds monovalent Cu in oxides too weakly against divalent Cu and the metal, by about 0.1 eV for each Cu atom in our test against measurement. So it makes Cu₂O unstable against CuO and Cu, though the real one is stable.", "Its gap is called direct or indirect in the zone of the magnetic cell, which is twice as large as the crystal's primitive cell and folds its bands.", "r²SCAN can choose the wrong magnetic order, or give one to a crystal that really has none."], "caution": "Some of these results are doubtful; see the notes after them.", "values": {"formation_energy_eV_per_atom": -1.757, "energy_above_hull_meV_per_atom": 22, "cohesive_energy_eV_per_atom": 4.73, "band_gap_eV": 1.79, "gap_is_direct": false, "least_direct_gap_eV": 1.8, "density_g_per_cm3": 4.17, "volume_Å3_per_atom": 12.66, "magnetic_order": "antiferromagnetic", "kind_of_order_is_decided_in_this_method": true, "net_moment_μB_per_formula_unit": 0.0, "formation_energy_with_spin_orbit_eV_per_atom": -1.752, "band_gap_with_spin_orbit_eV": 1.78, "dimensions_of_bonding": 3, "is_polar": false, "nearest_neighbours_Å": {"P–O": 1.5, "Cu–O": 1.87, "Te–O": 1.9}, "neighbours": {"Cu": "4 O (1 at 1.87, 1 at 1.94 and 2 at 2.03 Å) [CuO₄, with angles of 89, 95, 152 and 162°]", "P1 and P2": "4 O at 1.50 to 1.61 Å", "Te": "4 O (1 at 1.90, 1 at 2.03 and 2 at 2.07 Å)", "O1, O3 and O6": "1 P at 1.54 to 1.61 Å and 1 Te at 1.90 to 2.07 Å (P–O–Te 129 to 132°)", "O2, O4 and O5": "1 P at 1.50 to 1.54 Å and 1 Cu at 1.87 to 2.03 Å (P–O–Cu 115 to 142°)"}, "lowest_mixture_of_other_formulas": [{"formula": "P2Te2O9", "space_group": "Cc", "share_of_atoms": 0.542, "formation_energy_eV_per_atom": -1.753, "structure_is_from": "the Materials Project"}, {"formula": "Cu2P2O7", "space_group": "C2/c", "share_of_atoms": 0.458, "formation_energy_eV_per_atom": -1.811, "structure_is_from": "the Materials Project"}], "energy_above_that_mixture_meV_per_atom": 22}, "structure": {"cell": {"a": 4.957, "b": 6.39, "c": 9.831, "beta": 102.72}, "sites": [["Cu", "2e", 0.2164, 0.25, 0.1954], ["P", "2e", 0.7395, 0.25, 0.4017], ["P", "2e", 0.8597, 0.25, 0.8828], ["Te", "2e", 0.2646, 0.25, 0.6693], ["O", "2e", 0.1574, 0.25, 0.8431], ["O", "2e", 0.4282, 0.25, 0.386], ["O", "2e", 0.8658, 0.25, 0.5611], ["O", "2e", 0.9226, 0.25, 0.0394], ["O", "4f", 0.3066, 0.5586, 0.1837], ["O", "4f", 0.1529, 0.5629, 0.6688]], "relaxed_in": "r²SCAN", "before_relaxation": {"source": "a calculated one from the Materials Project", "space_group": "P2_1/m", "cell": {"a": 4.945, "b": 6.519, "c": 9.919, "beta": 95.86}, "sites": [["Cu", "2e", 0.0855, 0.25, 0.2175], ["P", "2e", 0.6053, 0.25, 0.4008], ["P", "2e", 0.9201, 0.25, 0.9112], ["Te", "2e", 0.4553, 0.25, 0.7136], ["O", "2e", 0.2252, 0.25, 0.9008], ["O", "2e", 0.2924, 0.25, 0.3874], ["O", "2e", 0.7023, 0.25, 0.5573], ["O", "2e", 0.8493, 0.25, 0.0568], ["O", "4f", 0.2375, 0.5677, 0.1736], ["O", "4f", 0.2732, 0.5606, 0.6661]]}}, "notes_on_the_results": {"notes": ["DFT reaches this structure both by itself and after a learned potential has taken the relaxation's first steps. No distortion of lower symmetry was looked for, except any that an order of spins or orbitals brings, so the crystal may be unstable against one.", "The crystal's relaxation moved far from the starting structure.", "Through its 4 O, Cu shares corners with 4 P. Through its 4 O, P1 shares corners with 1 Cu and 3 Te. Through its 4 O, P2 shares corners with 3 Cu and 1 Te. Through its 4 O, Te shares corners with 4 P.", "The formation energy is relative to fcc Cu, black P (measured enthalpies usually start from red P or else from white P, which lies higher), trigonal Te and O₂ molecules.", "Without a U, the gap in r²SCAN of a compound with moments on an open d shell can be several times too narrow."]}, "run_times": {"relaxation_and_ground_state": ["The learned potential PET-MAD, first guess at the structure, which DFT may not use (24 atoms): 20 s on 4 vCPUs (AMD EPYC).", "r²SCAN single point, 4 runs (24 atoms): from 8 s (36 k-points, light settings) to 25 s (30 k-points, spin-polarised) on 4 vCPUs (AMD EPYC), summing to 71 s.", "r²SCAN single point, 22 runs (spin-polarised): from 7 s (24 atoms, 36 k-points, light settings) to 57 s (48 atoms, 72 k-points) on 16 vCPUs, summing to 6.5 min.", "r²SCAN relaxation, 4 runs (24 atoms, spin-polarised): from 12 s (36 k-points, 2 steps) to 88 s (72 k-points, 13 steps) on 16 vCPUs, summing to 2.4 min.", "r²SCAN single point with band energies, 4 runs (48 atoms, spin-polarised): from 24 s (12 k-points, bands at 15 k-points) to 2.0 min (72 k-points, bands at 105 k-points) on 16 vCPUs (AMD EPYC), summing to 5.5 min.", "r²SCAN+SOC single point with band energies (48 atoms, 12 k-points, bands at 15 k-points): 7.0 min on 16 vCPUs (AMD EPYC).", "Together these used 5.8 vCPU-hours."]}}